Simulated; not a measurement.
{"formula": "Sr2Al6O11", "space_group": "Pnnm", "property": "electronic permittivity and Born charges", "method": {"name": "HSE06 perturbation theory, with the ions held, on the structure from r²SCAN", "program": "dft", "known_error": "In our tests of HSE06 on 19 crystals without moments, the electronic permittivity was typically 2% from the measured one, and at worst 35% too low."}, "notes": ["The indices and the reflectance, at normal incidence, hold well below the gap and above the vibrations, and the polarisability is by Clausius and Mossotti's relation. A single permittivity is a mean over directions, and the single index and the reflectance follow from the mean electronic permittivity. The principal indices are listed lowest first, and the birefringence is their spread.", "Tensors have x along a and y in the plane of a and b, and a Born tensor is that of the atom at its site's listed position, with a row for each direction of the field. An element's sites are numbered in the structure's order.", "The structure's stability wasn't tested in HSE06.", "The remaining notes are on the crystal's structure and ground state.", "The gap in r²SCAN is typically 20 to 30% too narrow, by our tests."], "values": {"electronic_permittivity": 2.83, "refractive_index": 1.68, "principal_refractive_indices": [1.678, 1.681, 1.685], "birefringence": 0.007, "reflectance_below_the_gap": 0.065, "electronic_polarisability_Å3_per_formula_unit": 20.3, "electronic_permittivity_tensor": [[2.83, 0, 0], [0, 2.84, 0], [0, 0, 2.82]], "born_charges_e": [{"site": "Sr1", "mean": 2.49, "tensor": [[2.44, -0.09, 0], [-0.06, 2.55, 0], [0, 0, 2.47]]}, {"site": "Sr2", "mean": 2.52, "tensor": [[2.38, -0.02, 0], [-0.01, 2.82, 0], [0, 0, 2.36]]}, {"site": "Al1", "mean": 2.93, "tensor": [[3.07, 0.01, 0], [0.16, 2.71, 0], [0, 0, 3.01]]}, {"site": "Al2", "mean": 2.84, "tensor": [[3.16, 0.04, 0], [0.12, 2.36, 0], [0, 0, 2.98]]}, {"site": "Al3", "mean": 2.83, "tensor": [[3.0, 0.06, 0], [0.05, 2.37, 0], [0, 0, 3.11]]}, {"site": "Al4", "mean": 2.61, "tensor": [[2.57, 0.02, -0.03], [0.08, 2.63, -0.09], [-0.01, -0.01, 2.63]]}, {"site": "Al5", "mean": 2.56, "tensor": [[2.55, 0.02, 0.02], [-0.04, 2.66, 0.07], [0.06, 0.04, 2.48]]}, {"site": "O1", "mean": -1.94, "tensor": [[-1.61, 0.08, 0], [0.15, -1.65, 0], [0, 0, -2.58]]}, {"site": "O2", "mean": -1.96, "tensor": [[-2.07, 0.18, 0], [0.15, -1.82, 0], [0, 0, -1.98]]}, {"site": "O3", "mean": -1.91, "tensor": [[-1.97, -0.21, 0], [-0.19, -1.73, 0], [0, 0, -2.04]]}, {"site": "O4", "mean": -1.88, "tensor": [[-1.7, 0.13, -0.11], [0.11, -2.29, 0.32], [-0.11, 0.33, -1.67]]}, {"site": "O5", "mean": -1.89, "tensor": [[-2.06, -0.15, -0.15], [-0.18, -1.97, -0.13], [-0.18, -0.11, -1.65]]}, {"site": "O6", "mean": -1.93, "tensor": [[-2.04, 0.33, -0.03], [0.28, -1.77, -0.1], [-0.07, -0.09, -1.97]]}, {"site": "O7", "mean": -1.92, "tensor": [[-1.97, 0.12, 0.12], [0.08, -1.8, -0.17], [0.11, -0.19, -2.0]]}]}, "structure": {"cell": {"a": 4.883, "b": 21.936, "c": 8.404}, "sites": [["Sr", "4g", 0.0394, 0.1545, 0], ["Sr", "4g", 0.3815, 0.6386, 0], ["Al", "2a", 0, 0, 0], ["Al", "2c", 0, 0.5, 0], ["Al", "4e", 0, 0, 0.3331], ["Al", "8h", 0.0086, 0.4256, 0.321], ["Al", "8h", 0.119, 0.286, 0.2054], ["O", "4g", 0.062, 0.2965, 0], ["O", "4g", 0.3294, 0.4551, 0], ["O", "4g", 0.3269, 0.0558, 0], ["O", "8h", 0.0035, 0.6537, 0.3186], ["O", "8h", 0.0248, 0.7843, 0.2629], ["O", "8h", 0.1503, 0.9513, 0.163], ["O", "8h", 0.1772, 0.5481, 0.1583]], "relaxed_in": "r²SCAN", "starting_structure": "a measured one from the Crystallography Open Database"}, "ground_state": {"method": "r²SCAN", "program": "dft", "energy_above_hull_meV_per_atom": 0, "magnetic_order": "none"}, "notes_on_the_results": {"notes": ["The field's k-mesh was a little too coarse. So the response is corrected by two thirds of the change that r²SCAN shows from that mesh to a converged one, since HSE06's electronic permittivity changed by about that share in our tests. Uncorrected, its mean is 2.82."]}, "run_times": {"this_property": ["HSE06 single point (76 atoms, 6 k-points): 4.5 min on 16 vCPUs (AMD EPYC).", "HSE06 DFPT permittivity and Born charges with their ground state (76 atoms, 6 k-points): 79 min on 16 vCPUs (AMD EPYC).", "r²SCAN DFPT permittivity and Born charges with their ground state, 2 runs (76 atoms): 2.7 min (6 k-points) and 11 min (12 k-points, 48-point k-mesh for the field's response in a reduced basis) on 16 vCPUs.", "Together these used 26 vCPU-hours."]}}